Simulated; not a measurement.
{"formula": "Ca2PbAlF9", "space_group": "P-1", "property": "phonon spectrum", "method": {"name": "harmonic phonons by finite displacements in r²SCAN+rVV10", "program": "The DFT code for the forces and phonopy 4.13 for the interpolation, with our own scripts for the force constants and sums", "known_error": "In our tests of r²SCAN on insulators without moments, the highest optical frequency at Γ, without any longitudinal shift, was typically 1.3% from the measured one (91 crystals) and the entropy at 298 K 1.2% (62), with nine in ten within about 6 and 4%, but one soft polar mode was 30% too low."}, "notes": ["The force constants are from frozen waves at 8 distinct wavevectors, on a superlattice that is at least 10 Å across.", "The LO–TO splitting is from Born charges and ε∞ found by perturbation theory with r²SCAN.", "The optical frequencies at Γ are without the shift of the longitudinal modes.", "The sums over the modes are given whether or not the crystal survives to each temperature, and leave out anharmonicity and thermal expansion.", "An instability between the calculated wavevectors could be missed, as could a weak one to a uniform strain.", "The Debye temperature is that of a Debye spectrum with the same mean frequency, and can lie far from the usual one, which rests on the sound waves.", "The dispersion's lines are in the reciprocal axes of the conventional cell, and run from Γ up to the wave that doubles the primitive cell. A point with * is interpolated, which is least sure for the lowest branches, and can make a real mode imaginary. At ζ = 0 the longitudinal modes have their shift for that direction.", "Wavevectors q are in the reciprocal axes of the conventional cell.", "The vibrations are calculated without spin–orbit coupling, which can shift them with such heavy atoms.", "The remaining notes are on the crystal's structure and ground state.", "Without spin–orbit coupling, the gap in r²SCAN+rVV10 of a halide of Tl or Pb is typically about 10% too narrow.", "With spin–orbit coupling a gap in r²SCAN+rVV10 is usually too narrow, so it needn't be nearer the real one than the gap without."], "structure": {"cell": {"a": 5.318, "b": 5.321, "c": 12.128, "alpha": 91.74, "beta": 100.88, "gamma": 91.45}, "sites": [["Ca", "2i", 0.0417, 0.2587, 0.1144], ["Ca", "2i", 0.4493, 0.2344, 0.8861], ["Pb", "2i", 0.2771, 0.7761, 0.6043], ["Al", "2i", 0.2042, 0.7074, 0.3188], ["F", "2i", 0.0415, 0.9089, 0.4018], ["F", "2i", 0.0855, 0.3915, 0.7783], ["F", "2i", 0.1538, 0.4496, 0.4053], ["F", "2i", 0.2506, 0.0108, 0.0054], ["F", "2i", 0.2516, 0.507, 0.001], ["F", "2i", 0.2547, 0.8874, 0.7897], ["F", "2i", 0.2591, 0.9518, 0.2251], ["F", "2i", 0.3732, 0.4977, 0.2351], ["F", "2i", 0.4954, 0.2029, 0.592]], "relaxed_in": "r²SCAN+rVV10", "starting_structure": "a measured one from the Crystallography Open Database"}, "values": {"has_imaginary_modes": false, "highest_frequency_cm-1": 668, "optical_frequencies_at_gamma_cm-1": [48, 54, 59, 65, 68, 77, 80, 86, 110, 112, 116, 117, 119, 128, 140, 143, 150, 171, 171, 178, 182, 192, 194, 196, 196, 209, 213, 217, 227, 231, 232, 240, 240, 247, 249, 261, 265, 273, 289, 292, 299, 300, 320, 322, 327, 327, 343, 345, 349, 349, 362, 367, 371, 371, 378, 381, 385, 389, 393, 404, 404, 405, 408, 425, 435, 435, 440, 544, 548, 563, 574, 597, 600, 619, 665], "highest_longitudinal_frequency_at_gamma_cm-1": 668, "frequencies_at_zone_boundary_cm-1": {"q = (0, 0, 1/2)": [25, 32, 34, 36, 60, 62, 68, 71, 75, 82, 86, 104, 107, 112, 116, 127, 131, 132, 157, 160, 173, 177, 177, 181, 193, 194, 195, 196, 209, 213, 217, 224, 233, 235, 242, 242, 249, 255, 258, 266, 276, 297, 298, 305, 306, 322, 325, 326, 328, 344, 345, 347, 349, 365, 367, 371, 376, 383, 384, 388, 394, 396, 403, 407, 420, 420, 425, 434, 437, 474, 545, 548, 564, 574, 597, 600, 665, 666], "q = (1/2, 1/2, 0)": [32, 52, 60, 70, 71, 80, 82, 98, 111, 112, 121, 123, 129, 131, 136, 142, 152, 152, 159, 161, 166, 169, 171, 174, 178, 178, 179, 184, 227, 229, 235, 251, 254, 256, 264, 275, 275, 278, 285, 288, 289, 304, 308, 311, 314, 316, 318, 322, 322, 326, 333, 335, 336, 339, 349, 351, 362, 372, 375, 382, 394, 399, 406, 406, 409, 415, 428, 434, 441, 447, 545, 550, 573, 590, 603, 604, 608, 616], "q = (1/2, 1/2, 1/2)": [32, 53, 60, 64, 74, 79, 79, 107, 108, 116, 120, 120, 124, 131, 142, 142, 151, 154, 160, 160, 167, 171, 173, 173, 175, 177, 180, 188, 226, 234, 238, 246, 255, 256, 257, 273, 278, 279, 284, 286, 289, 298, 304, 311, 317, 317, 318, 318, 324, 329, 330, 335, 338, 341, 344, 357, 367, 371, 375, 388, 394, 399, 399, 406, 408, 420, 427, 434, 437, 450, 545, 550, 573, 590, 603, 604, 607, 616], "q = (1/2, 0, 1/2)": [42, 55, 56, 65, 74, 76, 96, 97, 97, 107, 110, 121, 126, 132, 133, 140, 142, 150, 164, 166, 171, 172, 180, 184, 198, 208, 216, 222, 225, 226, 229, 234, 239, 245, 250, 252, 261, 263, 267, 270, 271, 273, 287, 287, 308, 309, 315, 316, 325, 332, 337, 340, 344, 350, 356, 361, 374, 376, 378, 385, 386, 388, 394, 409, 413, 414, 431, 440, 453, 455, 546, 549, 575, 583, 604, 614, 632, 654], "q = (0, 1/2, 0)": [42, 54, 55, 66, 71, 78, 95, 95, 101, 106, 112, 115, 128, 130, 137, 138, 146, 149, 153, 163, 168, 175, 183, 186, 200, 203, 208, 222, 223, 226, 234, 240, 241, 247, 249, 250, 255, 264, 269, 269, 273, 273, 298, 300, 305, 309, 312, 320, 326, 326, 334, 336, 342, 342, 359, 368, 372, 374, 376, 385, 390, 391, 395, 409, 416, 420, 424, 438, 447, 456, 547, 550, 574, 582, 609, 612, 636, 649], "q = (1/2, 0, 0)": [42, 54, 58, 64, 68, 76, 95, 101, 104, 105, 107, 119, 125, 128, 134, 140, 149, 153, 161, 162, 169, 172, 180, 191, 197, 205, 211, 220, 225, 226, 234, 239, 242, 244, 251, 252, 260, 263, 265, 268, 270, 274, 288, 291, 307, 310, 320, 320, 324, 325, 333, 335, 342, 346, 366, 369, 371, 375, 378, 382, 384, 390, 398, 402, 412, 424, 427, 434, 455, 456, 546, 549, 575, 583, 608, 609, 638, 648], "q = (0, 1/2, 1/2)": [43, 56, 57, 64, 67, 77, 96, 99, 101, 106, 110, 112, 127, 134, 141, 147, 149, 150, 153, 157, 172, 172, 176, 189, 199, 202, 213, 223, 223, 225, 234, 237, 238, 246, 248, 249, 256, 264, 267, 269, 272, 277, 296, 300, 305, 307, 318, 320, 327, 329, 335, 335, 344, 347, 347, 367, 368, 379, 381, 382, 384, 392, 400, 408, 412, 413, 433, 439, 445, 459, 547, 550, 574, 582, 607, 608, 638, 653]}, "dispersion_cm-1": {"(ζ, 0, 0)": {"ζ = 0": [0, 0, 0, 51, 54, 59, 67, 68, 77, 86, 89, 110, 113, 116, 118, 123, 139, 143, 143, 153, 171, 172, 178, 186, 192, 194, 196, 196, 209, 213, 217, 228, 231, 232, 240, 242, 247, 261, 264, 270, 273, 289, 299, 300, 305, 321, 322, 327, 335, 343, 345, 349, 361, 367, 367, 371, 378, 378, 385, 389, 390, 402, 404, 405, 408, 409, 425, 435, 439, 441, 548, 548, 574, 577, 597, 619, 656, 665], "ζ = 1/4*": [36, 38, 48, 59, 63, 73, 74, 87, 90, 96, 103, 110, 117, 128, 132, 132, 142, 146, 148, 163, 171, 174, 178, 180, 189, 194, 204, 213, 221, 225, 229, 233, 236, 237, 244, 248, 249, 252, 267, 270, 274, 286, 287, 291, 306, 313, 322, 328, 332, 333, 341, 345, 346, 358, 366, 369, 373, 380, 384, 385, 390, 391, 399, 404, 409, 418, 431, 433, 445, 448, 546, 551, 575, 581, 604, 620, 639, 656], "ζ = 1/2": [42, 54, 58, 64, 68, 76, 95, 101, 104, 105, 107, 119, 125, 128, 134, 140, 149, 153, 161, 162, 169, 172, 180, 191, 197, 205, 211, 220, 225, 226, 234, 239, 242, 244, 251, 252, 260, 263, 265, 268, 270, 274, 288, 291, 307, 310, 320, 320, 324, 325, 333, 335, 342, 346, 366, 369, 371, 375, 378, 382, 384, 390, 398, 402, 412, 424, 427, 434, 455, 456, 546, 549, 575, 583, 608, 609, 638, 648]}, "(0, ζ, 0)": {"ζ = 0": [0, 0, 0, 50, 54, 59, 66, 68, 77, 86, 89, 110, 113, 116, 119, 123, 139, 143, 144, 156, 171, 172, 178, 182, 192, 194, 196, 196, 209, 214, 217, 228, 231, 232, 240, 240, 247, 250, 261, 273, 285, 289, 294, 300, 310, 321, 322, 327, 338, 345, 346, 349, 359, 363, 367, 371, 377, 378, 385, 389, 390, 403, 404, 405, 408, 408, 425, 435, 439, 442, 548, 549, 574, 576, 597, 619, 656, 665], "ζ = 1/4*": [34, 38, 50, 58, 64, 73, 74, 84, 90, 97, 103, 113, 122, 128, 129, 132, 140, 142, 152, 163, 165, 172, 175, 183, 192, 197, 202, 213, 220, 224, 229, 233, 236, 241, 242, 247, 248, 250, 262, 271, 277, 283, 287, 298, 313, 315, 320, 328, 332, 335, 341, 343, 349, 352, 360, 369, 376, 380, 383, 385, 389, 394, 396, 409, 413, 417, 427, 433, 442, 448, 547, 551, 574, 581, 605, 621, 639, 657], "ζ = 1/2": [42, 54, 55, 66, 71, 78, 95, 95, 101, 106, 112, 115, 128, 130, 137, 138, 146, 149, 153, 163, 168, 175, 183, 186, 200, 203, 208, 222, 223, 226, 234, 240, 241, 247, 249, 250, 255, 264, 269, 269, 273, 273, 298, 300, 305, 309, 312, 320, 326, 326, 334, 336, 342, 342, 359, 368, 372, 374, 376, 385, 390, 391, 395, 409, 416, 420, 424, 438, 447, 456, 547, 550, 574, 582, 609, 612, 636, 649]}, "(0, 0, ζ)": {"ζ = 0": [0, 0, 0, 48, 54, 59, 67, 68, 77, 80, 86, 110, 112, 116, 118, 128, 139, 140, 143, 151, 171, 177, 178, 183, 192, 194, 196, 209, 209, 213, 217, 229, 231, 235, 240, 242, 247, 255, 261, 265, 273, 289, 297, 300, 307, 322, 325, 327, 327, 344, 345, 349, 354, 367, 371, 371, 378, 381, 385, 389, 393, 399, 404, 404, 408, 424, 425, 435, 436, 476, 546, 548, 564, 574, 597, 600, 665, 667], "ζ = 1/4*": [14, 18, 37, 41, 50, 58, 68, 72, 76, 81, 86, 106, 110, 116, 121, 126, 130, 136, 153, 155, 172, 177, 178, 182, 193, 194, 196, 202, 209, 213, 217, 226, 231, 236, 241, 242, 247, 255, 259, 266, 275, 294, 297, 301, 307, 322, 325, 326, 328, 344, 345, 349, 352, 367, 368, 371, 377, 382, 384, 389, 392, 398, 403, 407, 412, 424, 425, 434, 437, 475, 545, 548, 564, 574, 597, 600, 665, 666], "ζ = 1/2": [25, 32, 34, 36, 60, 62, 68, 71, 75, 82, 86, 104, 107, 112, 116, 127, 131, 132, 157, 160, 173, 177, 177, 181, 193, 194, 195, 196, 209, 213, 217, 224, 233, 235, 242, 242, 249, 255, 258, 266, 276, 297, 298, 305, 306, 322, 325, 326, 328, 344, 345, 347, 349, 365, 367, 371, 376, 383, 384, 388, 394, 396, 403, 407, 420, 420, 425, 434, 437, 474, 545, 548, 564, 574, 597, 600, 665, 666]}}, "density_of_states": {"bin_width_cm-1": 40, "percent_of_modes": [1, 7, 7, 9, 10, 8, 10, 8, 10, 10, 7, 2, 0, 3, 3, 4, 1]}, "mean_frequency_cm-1": 284, "mean_frequency_by_element_cm-1": {"Ca": 241, "Pb": 74, "Al": 463, "F": 297}, "debye_temperature_of_the_mean_frequency_K": 545, "widest_gap_cm-1": 68, "branch_groups": [{"branches": 70, "range_cm-1": [0, 476], "kinetic_energy_percent": {"F": 71, "Ca": 17}}, {"branches": 2, "range_cm-1": [544, 553], "kinetic_energy_percent": {"F": 85, "Al": 14}}, {"branches": 6, "range_cm-1": [563, 668], "kinetic_energy_percent": {"Al": 53, "F": 46}}], "zero_point_energy_meV_per_atom": 52.8, "vibrational_free_energy_meV_per_atom": {"50 K": 52, "100 K": 50, "200 K": 38, "298 K": 18, "600 K": -84, "1000 K": -275}, "vibrational_entropy_J_per_K_mol_atoms": {"50 K": 2.1, "100 K": 6.6, "200 K": 16.1, "298 K": 23.8, "600 K": 39.6, "1000 K": 52.0}, "isochoric_heat_capacity_J_per_K_mol_atoms": {"50 K": 3.9, "100 K": 9.8, "200 K": 17.5, "298 K": 20.9, "600 K": 23.8, "1000 K": 24.5}, "isochoric_specific_heat_at_298_K_J_per_g_K": 0.559, "mean_on_site_force_constant_N_per_m": {"Ca": 156, "Pb": 98, "Al": 397, "F": 119}, "rms_displacement_along_one_axis_at_298_K_Å": {"Ca": 0.082, "Pb": 0.106, "Al": 0.081, "F": 0.111}, "rms_displacement_along_one_axis_at_0_K_Å": {"Ca": 0.046, "Pb": 0.037, "Al": 0.045, "F": 0.063}, "rms_displacement_by_axis_at_298_K_Å": {"Ca": {"a": 0.081, "b": 0.081, "c": 0.084}, "Pb": {"a": 0.111, "b": 0.11, "c": 0.095}, "Al": {"a": 0.084, "b": 0.084, "c": 0.075}, "F": {"a": 0.111, "b": 0.111, "c": 0.11}}}, "ground_state": {"method": "r²SCAN+rVV10", "program": "dft", "energy_above_hull_meV_per_atom": 0, "magnetic_order": "none"}, "notes_on_the_results": {"notes": ["The zone's boundary is listed only where a wave doubles the cell. The softest mode there has 51% of its kinetic energy on F, 26% on Ca and 15% on Pb. F moves furthest."]}, "run_times": {"this_property": ["r²SCAN+rVV10 single point, 352 runs: from 10 s (26 atoms, 64 k-points) to 2.5 min (52 atoms, 32 k-points) on 16 vCPUs, summing to 5.3 h.", "r²SCAN DFPT permittivity and Born charges with their ground state (26 atoms, 32 k-points, further k-points of its own for the field's response): 16 s on 16 vCPUs (AMD EPYC).", "phonopy, phonon spectrum and thermal properties from given force constants (26 atoms): 12 s on 4 vCPUs (AMD EPYC).", "phonopy, phonon density of states from given force constants (26 atoms): 5 s on 4 vCPUs (AMD EPYC).", "phonopy, phonon dispersion from given force constants (26 atoms): 2 s on 4 vCPUs (AMD EPYC).", "Together these used 85 vCPU-hours."]}}